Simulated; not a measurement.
{"formula": "FeTe2", "space_group": "Pnnm", "property": "the band gap as a Kohn–Sham gap plus an explicit derivative discontinuity", "method": {"name": "the GLLB-SC potential, starting from the crystal as relaxed in r²SCAN", "program": "GPAW 26.7.0", "run_in": "GLLB-SC", "in_general": "Kuisma and colleagues' potential (2010) models exact exchange, and jumps when an electron is added. It runs self-consistently on the ground state's structure, in any antiferromagnetic order, without spin–orbit coupling. Against measured gaps (Tran and Blaha's list, 2017), at measured cells, ours err by 0.35 eV without bias for 29 common s–p semiconductors. They average 0.8 eV too high for 19 wide-gap insulators, and 0.9 too low for four copper(I) compounds. GPAW gives the levels and the discontinuity, and our own scripts find the band edges. Any check in JDFTx uses pseudopotentials from an atomic solver of our own, since it can't read GPAW's files."}, "values": {"band_gap_in_GLLB-SC_in_eV": 0.3, "excess_of_the_least_direct_gap_over_the_band_gap_in_GLLB-SC_in_eV": 0.51}, "structure": {"cell": {"a": 5.246, "b": 6.246, "c": 3.88}, "sites": [["Fe", "2a", 0, 0, 0], ["Te", "4g", 0.2241, 0.363, 0]], "relaxed_in": "r²SCAN", "starting_structure": "a calculated one from the Materials Project"}, "notes_on_the_results": {"notes": ["Band gap in GLLB-SC, by GPAW, on the structure that r²SCAN gave: 0.30 eV, indirect, from a point near k = (0.29, 0, 0) to the zone-boundary point k = (0, 0.5, 0.5). The least direct gap is 0.81 eV, at a point near k = (0.14, 0, 0). Here k is in the reciprocal axes of the conventional cell.", "The Kohn–Sham levels lie 0.23 eV apart, and the derivative discontinuity raises the empty ones by 0.07 eV.", "Band gap in r²SCAN itself, by our DFT code in the ground state: 0.43 eV, indirect, from a point near k = (0.29, 0, 0) to the zone-boundary point k = (0, 0.5, 0.5)."]}, "run_times": {"this_calculation": ["GPAW, GLLB-SC ground state and band-edge search (6 atoms, 144 k-points): 62 s on 16 vCPUs (AMD EPYC)."]}}